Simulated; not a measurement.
{"formula": "Y3NiIr2Al3", "space_group": "P-62m", "property": "plasma frequency and Fermi velocity", "method": {"name": "r²SCAN", "program": "The DFT code and BoltzTraP2 26.3.1", "known_error": "In our tests on 28 metals, its plasma frequencies missed the measured ones by 13% in the median and were mostly too high, most of all in the magnets Fe and FeSn, at 1.7 and 2.6 times the measured."}, "notes": ["BoltzTraP2 interpolated the bands from 126 irreducible k-points. The sums over the Fermi surface are at 300 K, without spin–orbit coupling. The plasma frequency is Drude's, unscreened. All electrons are taken to have one mean free path λ, which isn't calculated. Correlations that make electrons heavier are left out."], "values": {"plasma_frequency_eV": 3.21, "rms_fermi_velocity_1e5_m_per_s": 3.48, "resistivity_times_mean_free_path_1e-16_ohm_m2": 18.7, "lowest_plasma_frequency_eV": 2.65, "highest_plasma_frequency_eV": 4.1, "resistivity_times_mean_free_path_along_best_axis_1e-16_ohm_m2": 9.97, "resistivity_times_mean_free_path_along_worst_axis_1e-16_ohm_m2": 33.1}, "structure": {"cell": {"a": 6.896, "c": 4.063}, "sites": [["Y", "3f", 0.4094, 0, 0], ["Ni", "1a", 0, 0, 0], ["Ir", "2d", "1/3", "2/3", 0.5], ["Al", "3g", 0.7665, 0, 0.5]], "relaxed_in": "r²SCAN", "starting_structure": "a calculated one from the Open Quantum Materials Database"}, "ground_state": {"method": "r²SCAN", "program": "dft", "energy_above_hull_meV_per_atom": 39, "magnetic_order": "none"}, "notes_on_the_results": {"notes": ["The plasma frequency is 2.65 eV in the ab plane and 4.10 along c, with a root mean square of 3.21. On their own k-mesh, these sums have 0.60 states per eV and atom at the Fermi level.", "The resistivity times λ is 33.1 × 10⁻¹⁶ Ω m² in the ab plane and 9.97 along c, with a harmonic mean of 18.7."]}, "run_times": {"this_property": ["r²SCAN single point with band energies (9 atoms, 360 k-points, bands at 56 k-points): 25 s on 4 vCPUs (AMD EPYC).", "r²SCAN single point with band energies, 2 runs (9 atoms, 360 k-points): 12 s (bands at 126 k-points) and 17 s (bands at 320 k-points) on 16 vCPUs (AMD EPYC).", "BoltzTraP2, band interpolation and Boltzmann transport, 2 runs (9 atoms, 7 bands): 6 s (56 irreducible k-points) and 7 s (126 irreducible k-points) on 4 vCPUs (AMD EPYC).", "Together these used 10 vCPU-minutes."]}}